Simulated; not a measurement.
{"formula": "La2Ce3YN6", "space_group": "C2/m", "property": "plasma frequency and Fermi velocity", "method": {"name": "r²SCAN", "program": "The DFT code and BoltzTraP2 26.3.1", "known_error": "In our tests on 28 metals, its plasma frequencies missed the measured ones by 13% in the median and were mostly too high, most of all in the magnets Fe and FeSn, at 1.7 and 2.6 times the measured."}, "notes": ["BoltzTraP2 interpolated the bands from 3145 irreducible k-points. The sums over the Fermi surface are at 300 K, without spin–orbit coupling. The plasma frequency is Drude's, unscreened. All electrons are taken to have one mean free path λ, which isn't calculated. Correlations that make electrons heavier are left out.", "These are the figures of the magnetic order that is given, and can change much with that order.", "Where Ce's 4f states lie at the Fermi level, their correlation can make the real velocity and plasma frequency far lower.", "The remaining notes are on the crystal's structure and ground state.", "r²SCAN leaves the 4f electron of trivalent Ce at the Fermi level, which can make an insulator a metal. A partly filled 4f shell has several states in r²SCAN, and a calculation can end in one that is up to 0.1 eV per atom above the lowest.", "r²SCAN can give a metal moments that are too large, or that the real one lacks, and can choose the wrong order."], "caution": "The crystal's structure or ground state is in some doubt; see the notes after the results.", "values": {"plasma_frequency_eV": 2.03, "rms_fermi_velocity_1e5_m_per_s": 2.11, "resistivity_times_mean_free_path_1e-16_ohm_m2": 29.9, "lowest_plasma_frequency_eV": 1.71, "highest_plasma_frequency_eV": 2.2, "resistivity_times_mean_free_path_along_best_axis_1e-16_ohm_m2": 25.4, "resistivity_times_mean_free_path_along_worst_axis_1e-16_ohm_m2": 41.6}, "structure": {"cell": {"a": 6.271, "b": 10.868, "c": 6.253, "beta": 109.47}, "sites": [["La", "4g", 0, 0.167, 0], ["Ce", "2c", 0, 0, 0.5], ["Ce", "4h", 0, 0.3355, 0.5], ["Y", "2b", 0, 0.5, 0], ["N", "4i", 0.268, 0, 0.2609], ["N", "8j", 0.2454, 0.341, 0.2587]], "relaxed_in": "r²SCAN", "starting_structure": "a calculated one from the Alexandria database"}, "ground_state": {"method": "r²SCAN", "program": "dft", "energy_above_hull_meV_per_atom": 18, "magnetic_order": "antiferromagnetic", "kind_of_order_is_decided_in_this_method": false}, "notes_on_the_results": {"notes": ["The plasma frequency is 2.20 eV at 3° from a, 2.14 along b and 1.71 at 3° from the normal to the ab plane, with a root mean square of 2.03. On their own k-mesh, these sums have 0.59 states per eV and atom at the Fermi level.", "The resistivity times λ is 25.4 × 10⁻¹⁶ Ω m² at 2° from a, 27.0 along b and 41.6 at 2° from the normal to the ab plane, with a harmonic mean of 29.9.", "The remaining notes are on the crystal's structure and ground state.", "The magnetic order is undecided, since the lowest states are too close to rank with confidence."]}, "run_times": {"this_property": ["r²SCAN single point with band energies, 17 runs (24 atoms, 256 k-points, spin-polarised): from 87 s (bands at 72 k-points) to 3.8 min (bands at 320 k-points) on 16 vCPUs, summing to 48 min.", "BoltzTraP2, band interpolation and Boltzmann transport, 5 runs (24 atoms, 18 bands): from 3 s (160 irreducible k-points) to 71 s (3,145 irreducible k-points) on 4 vCPUs (AMD EPYC), summing to 93 s.", "Together these used 13 vCPU-hours."]}}